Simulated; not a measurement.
{"material": "amorphous Ga₀.₇La₀.₃O₁.₅ on monolayer WS₂", "family": "amorphous insulators on monolayer channels", "design": {"channel": "WS2", "host": "Ga", "guest": "La", "share": 0.3, "nitrogen": 0}, "what": "one periodic stack of amorphous Ga₀.₇La₀.₃O₁.₅ and monolayer WS₂, with two interfaces", "formula": "Ga35La15W12H8O79S24", "method": "A stack is periodic, with one perfect trigonal prismatic sheet of 12 formula units between the two faces of a film of the insulator. The film was melted and quenched alone by the learned potential PET-MAD, with every mass set to 25 u, and four hydrogens on each face, which extra anions balance (two H₂O in an oxide). Restraints kept it within 21 Å, the anions apart, and each hydrogen on an anion near its face. That potential, with D3's dispersion, laid the sheet on the film and set the stack's height. Then r²SCAN+rVV10 relaxed its atoms for up to about eight steps at Γ, and r²SCAN at one other k-point lined up the sheet and the film's middle by the potentials at their atoms. The insulator's edges are medians over 6 cells of the glass alone, which PET-MAD quenched and r²SCAN relaxed. They are from PBE0 with 1/ε∞ of exact exchange, in one snapshot of PET-MAD's zero-point and 300 K vibrations. The sheet is cut from the 2H crystal, as r²SCAN+rVV10 relaxes that. Its edges are the free sheet's in HSE06, each moved as spin–orbit coupling moves r²SCAN's. The code is our DFT code, but for the crystal, the spin–orbit shifts and the glass's ε∞, which are VASP's.", "check_against_measurements": {"summary": "This method failed its check, against 20 barriers for holes by photoemission on MoS₂ and WS₂ of one or more layers. A change of insulator was 1.31 eV off (root mean square), where 0.5 was allowed and predicting no change gives 1.28. The values were 1.0 eV off, and the worst, one each of TiO₂ and ZnO, 2.5 eV. Three changes of channel on silica were 0.95 eV off, against 0.57. Six conduction edges by internal photoemission were from 0.4 eV too low to 1.4 eV too high. These figures are from before hydrogen was tethered to the anions in the melt. The channel's gap, which the barrier for electrons subtracts, is unchecked, as are the density, the permittivity and the bonds.", "properties": {}}, "caveats": ["The barriers rest on the dipoles of the film's faces, which the potential and the assumed amount of hydrogen set, and the standard errors leave that out. The potential feels no long-range field, and nothing keeps a film unpolarised. So a stack's barriers are for the film's middle, between faces whose own can differ by 2 eV. An insulator that is grown on a sheet may meet it quite differently, and its screening of the sheet's gap isn't included.", "A stack has a gap if r²SCAN gives it over 0.3 eV at its one k-point. The others are averaged in, and the mean is unsound if they are the majority.", "By our own rule, a cell is partly crystallised if its cations' strongest Bragg peak is over half a perfect crystal's. Glassy ones have 0.15 to 0.4 of it, and some lie between.", "The hybrid's gaps of these glasses can miss those of real films by about 2 eV either way. Silica's is 9.9 eV against a measured 8.9 (Afanas'ev and Stesmans, 2000).", "The quick quench leaves defects in some films, such as molecules of water, or silicon with under four anions."], "this_stack": {"electron_barrier_ev": 1.242, "hole_barrier_ev": 1.733, "r2scan_gap_at_one_k_point_ev": 2.413}, "mean_of_all_stacks": {"electron_barrier_ev": 1.283, "hole_barrier_ev": 1.693, "percent_with_a_gap": 100.0}, "partly_crystallised": false, "strongest_bragg_peak_of_the_cations": 0.226, "closest_pair_across_without_hydrogen": {"atoms": "S–O", "angstrom": 2.86}, "hydrogens_on_no_anion": 0, "quench_ps": 14.7, "structure_from_learned_potential": {"lattice_angstrom": [[10.97, 0.0, 0.0], [-5.485, 9.5, 0.0], [0.0, 0.0, 25.824]], "sites_fractional": [["W", 0.1939, 0.6647, 0.0666], ["S", 0.8591, 0.3298, 0.0069], ["S", 0.8599, 0.3317, 0.128], ["W", 0.3594, 0.9972, 0.0673], ["S", 0.0264, 0.6621, 0.0056], ["S", 0.0272, 0.6668, 0.1258], ["W", 0.1919, 0.1632, 0.0676], ["S", 0.8585, 0.831, 0.0055], ["S", 0.8629, 0.83, 0.1236], ["W", 0.3595, 0.4979, 0.068], ["S", 0.0254, 0.1639, 0.0071], ["S", 0.0247, 0.163, 0.1278], ["W", 0.5259, 0.831, 0.0675], ["S", 0.1932, 0.4962, 0.0067], ["S", 0.1916, 0.4975, 0.1275], ["W", 0.5271, 0.3311, 0.0686], ["S", 0.1957, 0.0008, 0.0057], ["S", 0.1919, 0.9966, 0.1274], ["W", 0.6918, 0.6627, 0.0664], ["S", 0.3615, 0.3315, 0.0089], ["S", 0.3579, 0.3301, 0.1286], ["W", 0.8591, 0.9982, 0.0665], ["S", 0.5247, 0.6635, 0.0069], ["S", 0.5276, 0.6646, 0.1281], ["W", 0.6929, 0.1644, 0.0678], ["S", 0.3607, 0.8315, 0.0064], ["S", 0.359, 0.8307, 0.1278], ["W", 0.8596, 0.4972, 0.067], ["S", 0.527, 0.1653, 0.0078], ["S", 0.5258, 0.1634, 0.1285], ["W", 0.0295, 0.832, 0.0649], ["S", 0.6921, 0.4959, 0.0068], ["S", 0.6948, 0.4997, 0.1281], ["W", 0.0254, 0.3301, 0.0673], ["S", 0.6921, 0.9981, 0.0068], ["S", 0.6932, 0.9978, 0.1277], ["Ga", 0.6096, 0.9677, 0.6638], ["O", 0.5836, 0.3101, 0.5807], ["Ga", 0.992, 0.3324, 0.5775], ["O", 0.3631, 0.5704, 0.5349], ["Ga", 0.464, 0.9139, 0.8579], ["La", 0.4677, 0.9651, 0.3098], ["Ga", 0.4642, 0.8306, 0.7495], ["Ga", 0.947, 0.5035, 0.4903], ["O", 0.1978, 0.0995, 0.5707], ["O", 0.6152, 0.1931, 0.2686], ["O", 0.8542, 0.2801, 0.6265], ["O", 0.0408, 0.6297, 0.342], ["Ga", 0.6082, 0.6986, 0.6205], ["O", 0.2, 0.9713, 0.4703], ["O", 0.8494, 0.4356, 0.425], ["O", 0.9257, 0.7485, 0.6286], ["O", 0.7865, 0.889, 0.3273], ["O", 0.4863, 0.5511, 0.8643], ["O", 0.9317, 0.6528, 0.5137], ["Ga", 0.7321, 0.9585, 0.3869], ["O", 0.5743, 0.1138, 0.6631], ["O", 0.7853, 0.8715, 0.2257], ["Ga", 0.9107, 0.6154, 0.6731], ["O", 0.2232, 0.8537, 0.271], ["O", 0.5169, 0.8161, 0.2544], ["O", 0.6156, 0.8798, 0.8595], ["O", 0.0576, 0.8032, 0.8247], ["O", 0.4327, 0.8135, 0.6775], ["O", 0.2118, 0.5401, 0.2552], ["Ga", 0.2416, 0.7815, 0.6687], ["O", 0.8041, 0.3115, 0.515], ["O", 0.5808, 0.3777, 0.4686], ["O", 0.3091, 0.7331, 0.3448], ["La", 0.3929, 0.0964, 0.7279], ["O", 0.2073, 0.3829, 0.7416], ["O", 0.2986, 0.7507, 0.8541], ["O", 0.4635, 0.385, 0.256], ["La", 0.3695, 0.3504, 0.5665], ["Ga", 0.6872, 0.2842, 0.631], ["La", 0.2176, 0.3259, 0.2946], ["O", 0.1197, 0.4067, 0.3614], ["La", 0.7678, 0.1016, 0.8125], ["La", 0.6533, 0.7248, 0.4742], ["O", 0.8516, 0.3873, 0.3239], ["La", 0.278, 0.9336, 0.5529], ["O", 0.1557, 0.0603, 0.7242], ["O", 0.4538, 0.6697, 0.7772], ["La", 0.2274, 0.46, 0.8379], ["O", 0.9884, 0.232, 0.4423], ["O", 0.2723, 0.8216, 0.7436], ["La", 0.1779, 0.802, 0.4106], ["Ga", 0.4994, 0.9588, 0.457], ["O", 0.0723, 0.6065, 0.6774], ["La", 0.3779, 0.1898, 0.4158], ["La", 0.86, 0.884, 0.7176], ["O", 0.9253, 0.1536, 0.5453], ["La", 0.5888, 0.6379, 0.2622], ["Ga", 0.5916, 0.7197, 0.8295], ["O", 0.4205, 0.9928, 0.4003], ["O", 0.2179, 0.2329, 0.3758], ["O", 0.6826, 0.9013, 0.6117], ["Ga", 0.8724, 0.9986, 0.5888], ["O", 0.0769, 0.481, 0.5319], ["Ga", 0.6967, 0.4552, 0.4092], ["O", 0.226, 0.2491, 0.8238], ["O", 0.5538, 0.7979, 0.4047], ["Ga", 0.8959, 0.0083, 0.2729], ["Ga", 0.258, 0.5981, 0.4858], ["O", 0.7911, 0.6491, 0.3061], ["O", 0.754, 0.4361, 0.6749], ["La", 0.4435, 0.4754, 0.7124], ["Ga", 0.8831, 0.5556, 0.2976], ["O", 0.3435, 0.7985, 0.4847], ["O", 0.8456, 0.9051, 0.4247], ["Ga", 0.1822, 0.3435, 0.4209], ["O", 0.3412, 0.263, 0.6569], ["O", 0.084, 0.0625, 0.2675], ["O", 0.4228, 0.5625, 0.63], ["O", 0.6893, 0.0121, 0.4631], ["Ga", 0.8535, 0.7062, 0.5637], ["O", 0.1048, 0.5751, 0.4427], ["Ga", 0.8583, 0.7888, 0.3635], ["Ga", 0.1645, 0.9721, 0.2989], ["O", 0.8702, 0.8773, 0.5382], ["Ga", 0.7239, 0.4293, 0.7505], ["Ga", 0.1767, 0.0862, 0.6456], ["O", 0.6564, 0.6282, 0.5633], ["O", 0.9836, 0.0434, 0.6452], ["O", 0.77, 0.774, 0.8068], ["O", 0.1902, 0.2985, 0.9124], ["O", 0.6635, 0.6849, 0.6849], ["O", 0.427, 0.5465, 0.3249], ["O", 0.2592, 0.7339, 0.5985], ["O", 0.9511, 0.3086, 0.8553], ["Ga", 0.8767, 0.6888, 0.8111], ["O", 0.9455, 0.1274, 0.7565], ["Ga", 0.3967, 0.6444, 0.3732], ["O", 0.552, 0.0898, 0.8861], ["Ga", 0.6192, 0.2745, 0.5154], ["O", 0.5722, 0.3428, 0.3605], ["O", 0.5341, 0.34, 0.7502], ["La", 0.0126, 0.3742, 0.7045], ["Ga", 0.5139, 0.2777, 0.2927], ["Ga", 0.172, 0.7391, 0.8038], ["O", 0.2526, 0.955, 0.6497], ["O", 0.0822, 0.545, 0.7919], ["O", 0.0543, 0.8875, 0.3586], ["O", 0.8559, 0.6339, 0.7399], ["Ga", 0.1775, 0.6712, 0.2882], ["O", 0.8076, 0.3181, 0.7639], ["O", 0.2541, 0.2776, 0.48], ["Ga", 0.8392, 0.1802, 0.4836], ["O", 0.4941, 0.0869, 0.5054], ["O", 0.3481, 0.1127, 0.3171], ["O", 0.992, 0.5821, 0.2396], ["O", 0.7473, 0.6415, 0.4115], ["O", 0.5064, 0.9934, 0.7891], ["Ga", 0.2794, 0.5796, 0.5965], ["La", 0.0502, 0.0547, 0.4812], ["O", 0.7898, 0.4998, 0.8287], ["O", 0.6757, 0.9457, 0.7275], ["O", 0.7005, 0.0836, 0.3521], ["Ga", 0.9107, 0.4292, 0.8238], ["Ga", 0.1345, 0.1889, 0.7638], ["O", 0.9155, 0.1832, 0.2696], ["Ga", 0.9929, 0.4583, 0.3788], ["Ga", 0.7806, 0.2121, 0.2978], ["O", 0.3331, 0.5349, 0.4327], ["O", 0.1481, 0.3973, 0.6198], ["H", 0.5766, 0.8698, 0.2258], ["H", 0.8363, 0.8792, 0.1943], ["H", 0.9975, 0.648, 0.2136], ["H", 0.1558, 0.5153, 0.224], ["H", 0.5555, 0.0958, 0.9233], ["H", 0.5322, 0.4986, 0.8731], ["H", 0.2664, 0.3148, 0.9354], ["H", 0.1956, 0.2432, 0.8813]]}, "structure_after_r2scan": {"lattice_angstrom": [[10.97, 0.0, 0.0], [-5.485, 9.5, 0.0], [0.0, 0.0, 25.824]], "sites_fractional": [["W", 0.2534, 0.6824, 0.0658], ["S", 0.9194, 0.3487, 0.0055], ["S", 0.9201, 0.35, 0.1274], ["W", 0.4195, 0.016, 0.0662], ["S", 0.0865, 0.6814, 0.0046], ["S", 0.0878, 0.6834, 0.1261], ["W", 0.2518, 0.1817, 0.0662], ["S", 0.919, 0.8492, 0.0052], ["S", 0.9225, 0.8478, 0.1252], ["W", 0.419, 0.5152, 0.066], ["S", 0.0834, 0.1801, 0.0061], ["S", 0.0859, 0.1823, 0.1276], ["W", 0.5862, 0.8495, 0.0665], ["S", 0.2522, 0.5152, 0.0052], ["S", 0.253, 0.5157, 0.1268], ["W", 0.5866, 0.3495, 0.0667], ["S", 0.2542, 0.017, 0.0047], ["S", 0.2526, 0.0153, 0.1269], ["W", 0.7523, 0.6813, 0.066], ["S", 0.4204, 0.3485, 0.006], ["S", 0.4185, 0.3484, 0.127], ["W", 0.9185, 0.0156, 0.0667], ["S", 0.586, 0.6827, 0.0055], ["S", 0.5852, 0.681, 0.127], ["W", 0.7533, 0.1827, 0.0667], ["S", 0.4204, 0.8497, 0.0052], ["S", 0.4188, 0.8491, 0.127], ["W", 0.9198, 0.5159, 0.0661], ["S", 0.5873, 0.1834, 0.0063], ["S", 0.5859, 0.1823, 0.1275], ["W", 0.0882, 0.8493, 0.065], ["S", 0.7527, 0.5152, 0.0053], ["S", 0.7533, 0.516, 0.1274], ["W", 0.0857, 0.3485, 0.0663], ["S", 0.7526, 0.016, 0.0056], ["S", 0.7521, 0.0164, 0.1275], ["Ga", 0.5939, 0.9626, 0.6646], ["O", 0.5673, 0.3054, 0.5813], ["Ga", 0.976, 0.327, 0.5775], ["O", 0.3485, 0.5682, 0.535], ["Ga", 0.4476, 0.9074, 0.8576], ["La", 0.4503, 0.9596, 0.3098], ["Ga", 0.4458, 0.8233, 0.7494], ["Ga", 0.9303, 0.4979, 0.4901], ["O", 0.1813, 0.0933, 0.571], ["O", 0.5964, 0.1873, 0.2687], ["O", 0.8373, 0.2744, 0.6264], ["O", 0.0219, 0.6235, 0.3425], ["Ga", 0.5914, 0.6932, 0.6208], ["O", 0.1817, 0.9654, 0.4703], ["O", 0.8315, 0.4314, 0.4245], ["O", 0.9056, 0.7428, 0.6289], ["O", 0.7677, 0.8814, 0.3267], ["O", 0.4797, 0.5448, 0.8633], ["O", 0.9143, 0.6449, 0.5149], ["Ga", 0.7142, 0.9525, 0.3865], ["O", 0.5585, 0.1088, 0.6641], ["O", 0.7787, 0.8563, 0.2235], ["Ga", 0.8932, 0.6104, 0.6733], ["O", 0.2041, 0.8485, 0.2716], ["O", 0.5087, 0.8139, 0.255], ["O", 0.5979, 0.8724, 0.8601], ["O", 0.0416, 0.7964, 0.8271], ["O", 0.4158, 0.8092, 0.6776], ["O", 0.1752, 0.5265, 0.2553], ["Ga", 0.224, 0.7763, 0.6688], ["O", 0.7871, 0.3057, 0.5147], ["O", 0.5625, 0.3724, 0.4694], ["O", 0.2914, 0.7279, 0.3443], ["La", 0.3771, 0.091, 0.7285], ["O", 0.1885, 0.3774, 0.742], ["O", 0.2821, 0.7437, 0.8548], ["O", 0.447, 0.38, 0.2563], ["La", 0.3547, 0.3466, 0.5667], ["Ga", 0.6709, 0.2788, 0.6316], ["La", 0.1994, 0.3201, 0.2958], ["O", 0.1028, 0.4007, 0.3622], ["La", 0.7519, 0.0944, 0.8125], ["La", 0.629, 0.7195, 0.4755], ["O", 0.8394, 0.3807, 0.3221], ["La", 0.2619, 0.929, 0.5533], ["O", 0.1412, 0.0566, 0.7248], ["O", 0.4356, 0.6625, 0.7776], ["La", 0.2148, 0.4596, 0.836], ["O", 0.9715, 0.2267, 0.4431], ["O", 0.2542, 0.8151, 0.7441], ["La", 0.162, 0.7979, 0.4105], ["Ga", 0.4823, 0.9544, 0.4574], ["O", 0.0552, 0.6016, 0.6777], ["La", 0.363, 0.1844, 0.417], ["La", 0.8429, 0.8774, 0.7174], ["O", 0.9081, 0.1475, 0.5458], ["La", 0.5755, 0.6315, 0.2656], ["Ga", 0.5774, 0.715, 0.8289], ["O", 0.4037, 0.9868, 0.4002], ["O", 0.2021, 0.2276, 0.3766], ["O", 0.666, 0.8959, 0.6124], ["Ga", 0.8556, 0.9931, 0.5894], ["O", 0.0603, 0.4751, 0.5317], ["Ga", 0.6788, 0.4524, 0.4102], ["O", 0.2131, 0.2482, 0.824], ["O", 0.5357, 0.793, 0.4039], ["Ga", 0.8771, 0.998, 0.2719], ["Ga", 0.2404, 0.5932, 0.4863], ["O", 0.7713, 0.6407, 0.3095], ["O", 0.7388, 0.43, 0.6759], ["La", 0.4258, 0.4683, 0.7122], ["Ga", 0.8637, 0.5483, 0.2987], ["O", 0.3273, 0.7935, 0.4847], ["O", 0.8283, 0.9018, 0.4245], ["Ga", 0.1655, 0.3378, 0.4218], ["O", 0.3252, 0.2589, 0.6568], ["O", 0.0668, 0.057, 0.2681], ["O", 0.406, 0.5585, 0.6304], ["O", 0.6707, 0.0044, 0.4641], ["Ga", 0.8344, 0.6993, 0.5637], ["O", 0.0885, 0.5714, 0.4426], ["Ga", 0.8405, 0.7848, 0.3657], ["Ga", 0.1478, 0.9685, 0.3004], ["O", 0.8515, 0.8711, 0.5386], ["Ga", 0.7084, 0.4246, 0.7514], ["Ga", 0.1603, 0.0815, 0.646], ["O", 0.6368, 0.6212, 0.5631], ["O", 0.9675, 0.0393, 0.6456], ["O", 0.7565, 0.7719, 0.8068], ["O", 0.2283, 0.3207, 0.9134], ["O", 0.6459, 0.6779, 0.6852], ["O", 0.4053, 0.5402, 0.325], ["O", 0.2419, 0.7293, 0.5984], ["O", 0.9372, 0.3032, 0.8559], ["Ga", 0.8613, 0.6844, 0.8118], ["O", 0.929, 0.1197, 0.7577], ["Ga", 0.3774, 0.6388, 0.3737], ["O", 0.5358, 0.0845, 0.8848], ["Ga", 0.6036, 0.2709, 0.516], ["O", 0.5564, 0.3396, 0.3609], ["O", 0.5181, 0.3349, 0.7507], ["La", 0.9938, 0.3691, 0.7044], ["Ga", 0.4963, 0.2723, 0.2936], ["Ga", 0.1553, 0.7334, 0.8044], ["O", 0.2356, 0.9498, 0.6501], ["O", 0.0645, 0.5393, 0.7922], ["O", 0.0363, 0.8817, 0.3594], ["O", 0.8414, 0.6307, 0.7405], ["Ga", 0.1579, 0.6664, 0.2891], ["O", 0.7905, 0.3115, 0.7648], ["O", 0.2381, 0.2735, 0.4808], ["Ga", 0.8211, 0.1727, 0.4843], ["O", 0.4756, 0.0841, 0.5047], ["O", 0.3315, 0.1075, 0.3181], ["O", 0.9655, 0.5864, 0.2379], ["O", 0.7274, 0.6378, 0.4139], ["O", 0.4894, 0.9863, 0.789], ["Ga", 0.263, 0.5754, 0.5967], ["La", 0.0328, 0.0496, 0.4822], ["O", 0.7727, 0.4942, 0.8287], ["O", 0.6584, 0.9385, 0.7284], ["O", 0.6826, 0.0787, 0.3524], ["Ga", 0.8937, 0.4223, 0.8247], ["Ga", 0.1183, 0.1837, 0.7647], ["O", 0.8901, 0.1694, 0.2665], ["Ga", 0.9756, 0.4523, 0.3791], ["Ga", 0.7619, 0.2041, 0.2973], ["O", 0.3165, 0.5302, 0.4332], ["O", 0.1319, 0.3928, 0.6199], ["H", 0.5697, 0.8676, 0.2267], ["H", 0.8432, 0.8588, 0.1975], ["H", 0.98, 0.6702, 0.2204], ["H", 0.1042, 0.495, 0.2285], ["H", 0.5453, 0.0947, 0.9218], ["H", 0.523, 0.4869, 0.8614], ["H", 0.3264, 0.3658, 0.923], ["H", 0.2185, 0.2589, 0.8818]]}, "definitions": "The barrier for holes is the channel's valence edge less the insulator's, and that for electrons is the insulator's conduction edge less the channel's. By our own rule, the glass's valence edge passes over one filled level for every 20 anions, which in oxides usually puts it 0.2 to 0.7 eV under the highest, and with nitrogen can put it further. Its conduction edge passes over up to as many empty levels that are spread over fewer than ten atoms.", "run_times": ["r²SCAN and HSE06 on the channel in our DFT code, 2 runs (3 to 12 atoms): 22 to 28 s each on 16 vCPUs (AMD EPYC, Intel Xeon).", "melt, quench and vibrations of the glass with PET-MAD, 6 runs (110 atoms): 2,266 to 2,457 s each on 4 vCPUs (AMD EPYC).", "r²SCAN relaxation of the glass in our DFT code, 6 runs (110 atoms): 172 to 294 s each on 16 vCPUs (AMD EPYC, Intel Xeon).", "levels of the glass in our DFT code, once with HSE06 and twice with dielectric-dependent PBE0, 6 runs (110 atoms): 344 to 837 s each on 16 vCPUs (AMD EPYC, Intel Xeon).", "melt and quench of the film with PET-MAD, 16 runs (137 atoms): 1,818 to 2,913 s each on 4 vCPUs (AMD EPYC).", "relaxation of the sheet on the film with PET-MAD and D3, 16 runs (173 atoms): 175 to 677 s each on 4 vCPUs (AMD EPYC, Intel Xeon).", "r²SCAN+rVV10 relaxation of the stack in our DFT code, 16 runs (173 atoms): 71 to 348 s each on 16 vCPUs (AMD EPYC, Intel Xeon)."]}